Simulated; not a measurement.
{"series": "Capture at the levels of Fe_Ga–Li_i in β-Ga₂O₃", "what_changes": "the charge", "about": "These values are gathered from the members' own records, and the series may have further members that aren't given here. A pair of members is compared in the methods that have both. The methods disagree on it if two put it in opposite orders, each by more than any stated margin, and it's otherwise too close to tell if one is within that margin. Signs are counted likewise. A percentage is null where the mean size is within the margin. Agreement between methods doesn't show that they're right.", "quantities": [{"quantity": "the level above the valence band, in eV", "methods_and_checks": ["DFT, in supercells of 120 to 224 sites, with the screened hybrid HSE06, r²SCAN with 1/ε∞ of exact exchange (DD-r²SCAN), the middle-range hybrid HISS and plain r²SCAN. Each has its own band edges and its own curves, along the line between the two charges' minima. A small v is a vacancy. HSE06's levels passed their lab check, missing 55 measured ones, mostly in Si, Ge and GaN, by 0.13 eV on average (10% of the gap), while HISS's and r²SCAN's failed it. HSE06's differences within a host missed by 0.14 eV, nearly their own mean size, its only three in oxides were about 0.4 eV too shallow, and no gate oxide or silicon nitride was checked."], "members": [{"member": "(+2/+1)", "note": "It lies on site 2 of Ga's 2 kinds (6 O at a mean 2.00 Å in the crystal). Its own record has further notes.", "HSE06": 0.35, "HISS": 0.5, "r²SCAN": 0.2}, {"member": "(+1/0)", "note": "It lies on site 2 of Ga's 2 kinds (6 O at a mean 2.00 Å in the crystal). Its own record has further notes.", "HSE06": 3.03, "DD-r²SCAN": 3.81, "HISS": 3.33, "r²SCAN": 2.46}]}, {"quantity": "the mean of the two charges' relaxation energies, in eV", "methods_and_checks": ["DFT, in supercells of 120 to 224 sites, with the screened hybrid HSE06, r²SCAN with 1/ε∞ of exact exchange (DD-r²SCAN), the middle-range hybrid HISS and plain r²SCAN. Each has its own band edges and its own curves, along the line between the two charges' minima. A small v is a vacancy. These missed their lab check: 20 in HSE06, mostly in GaN, were too large by 0.17 eV on average (53% of their mean), as an offset and not a factor, though changes within a host were good to 28%."], "members": [{"member": "(+2/+1)", "note": "It lies on site 2 of Ga's 2 kinds (6 O at a mean 2.00 Å in the crystal). Its own record has further notes. HSE06's and r²SCAN's rest on an extended curve.", "DD-r²SCAN": 1.04, "r²SCAN": 0.95}, {"member": "(+1/0)", "note": "It lies on site 2 of Ga's 2 kinds (6 O at a mean 2.00 Å in the crystal). Its own record has further notes. r²SCAN's rests on an extended curve.", "HSE06": 0.98, "DD-r²SCAN": 1.06, "HISS": 1.09, "r²SCAN": 0.81}]}, {"quantity": "the classical barrier to capturing an electron, in eV, where the level is in the gap and the curves give one under 2.5", "methods_and_checks": ["DFT, in supercells of 120 to 224 sites, with the screened hybrid HSE06, r²SCAN with 1/ε∞ of exact exchange (DD-r²SCAN), the middle-range hybrid HISS and plain r²SCAN. Each has its own band edges and its own curves, along the line between the two charges' minima. A small v is a vacancy. These missed their lab check: half of 16 in HSE06 were 0.12 to 2.3 eV where the measured activation energy is under 0.09, so a high one doesn't show that the real capture is slow."], "members": [{"member": "(+2/+1)", "note": "It lies on site 2 of Ga's 2 kinds (6 O at a mean 2.00 Å in the crystal). Its own record has further notes."}, {"member": "(+1/0)", "note": "It lies on site 2 of Ga's 2 kinds (6 O at a mean 2.00 Å in the crystal). Its own record has further notes. r²SCAN's rests on an extended curve.", "HSE06": 0.01, "r²SCAN": 0.01}]}, {"quantity": "the classical barrier to capturing a hole, in eV, where the level is in the gap and the curves give one under 2.5", "methods_and_checks": ["DFT, in supercells of 120 to 224 sites, with the screened hybrid HSE06, r²SCAN with 1/ε∞ of exact exchange (DD-r²SCAN), the middle-range hybrid HISS and plain r²SCAN. Each has its own band edges and its own curves, along the line between the two charges' minima. A small v is a vacancy. These missed their lab check: half of 16 in HSE06 were 0.12 to 2.3 eV where the measured activation energy is under 0.09, so a high one doesn't show that the real capture is slow."], "members": [{"member": "(+2/+1)", "note": "It lies on site 2 of Ga's 2 kinds (6 O at a mean 2.00 Å in the crystal). Its own record has further notes.", "DD-r²SCAN": 0.03, "HISS": 0.08}, {"member": "(+1/0)", "note": "It lies on site 2 of Ga's 2 kinds (6 O at a mean 2.00 Å in the crystal). Its own record has further notes."}]}]}